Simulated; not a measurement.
{"formula": "KCrO2", "space_group": "R-3m", "property": "effective masses", "method": {"name": "r²SCAN+U without spin–orbit coupling or phonons, as the bare bands' conductivity masses, averaged over each edge's carriers at 300 K", "program": "The DFT code and BoltzTraP2 26.3.1"}, "notes": ["A carrier's mass is the harmonic mean over directions.", "The distance to the next band is the least at one k-point, among the states within 0.1 eV of the edge.", "The masses are averaged over magnetic domains.", "The moments are held in their order, which a real crystal may have lost at 300 K. Another order, even of nearly the same energy, can halve or double a heavy mass.", "The magnetic cell is 4 times as large as the crystal's primitive cell. That folds the bands, so the next band can be the same one, brought from another wavevector.", "These masses can depend strongly on the U, and with the same U two codes differed by a quarter in one of our tests. Real carriers in such a crystal may hop as small polarons, which are left out.", "The remaining notes are on the crystal's structure and ground state.", "In our tests on oxides, the gap in r²SCAN with a U missed measured ones by 0.5 eV on average, and was about as often too wide as too narrow.", "r²SCAN+U can choose the wrong magnetic order, or give one to a crystal that really has none."], "caution": "Some of these results are doubtful; see the notes after them.", "values": {"electron_mass_mₑ": 3.4, "electron_masses_by_direction_mₑ": {"in the ab plane": 2.7, "along c": 7.7}, "electron_density_of_states_mass_mₑ": 6.7, "effective_density_of_conduction_states_at_300_K_per_cm3": 4.4e+20, "distance_to_the_next_conduction_band_of_its_spin_eV": 0.01, "hole_mass_mₑ": 7.2, "hole_masses_by_direction_mₑ": {"in the ab plane": 5.9, "along c": 13}, "hole_density_of_states_mass_mₑ": 5.2, "effective_density_of_valence_states_at_300_K_per_cm3": 2.9e+20, "distance_to_the_next_valence_band_of_its_spin_eV": 0.22}, "structure": {"cell": {"a": 3.055, "c": 17.85}, "sites": [["K", "3a", 0, 0, 0], ["Cr", "3b", 0, 0, 0.5], ["O", "6c", 0, 0, 0.2236]], "relaxed_in": "r²SCAN+U (U = 1 eV on Cr)", "starting_structure": "a measured one from the Crystallography Open Database"}, "ground_state": {"method": "r²SCAN+U", "program": "dft", "energy_above_hull_meV_per_atom": 0, "magnetic_order": "antiferromagnetic"}, "notes_on_the_results": {"notes": ["The remaining notes are on the crystal's structure and ground state.", "The lowest calculated mixture of competing phases rests on the fitted energy of Cr, with which that metal's compounds are usually off by 0.1 eV for each of its atoms, and seldom by over 0.3. Alloys and other metal-rich compounds of Cr are left out in r²SCAN+U, and one of them might lower the mixture."], "on_the_method": {"known_error": "We have no test on magnets or on bands as narrow as its electrons' and holes', whose masses depend strongly on the functional and the U, and whose real carriers often hop as small polarons."}}, "run_times": {"this_property": ["r²SCAN+U single point with band energies, 5 runs (16 atoms, 400 k-points, spin-polarised): from 32 s (bands at 88 k-points) to 44 s (bands at 255 k-points) on 16 vCPUs (AMD EPYC), summing to 3.2 min.", "BoltzTraP2, band interpolation and Boltzmann transport (16 atoms, 14 bands, 599 irreducible k-points): 10 s on 4 vCPUs (Intel Xeon).", "Together these used 52 vCPU-minutes."]}}